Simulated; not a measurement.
{"material": "amorphous Si₀.₇Sr₀.₃O₁.₇ on InAs", "family": "amorphous insulators on silicon, germanium and other cubic channels", "design": {"channel": "InAs", "host": "Si", "guest": "Sr", "share": 0.3, "nitrogen": 0}, "what": "one periodic stack of amorphous Si₀.₇Sr₀.₃O₁.₇ and InAs(001), with two interfaces", "formula": "In48Sr18As40O114Si42", "method": "A stack is periodic, with two abrupt interfaces on InAs(001), and has no native oxide, interlayer, hydrogen or fixed charge. Both of the channel's faces end in In. The insulator has just enough extra anions to take the electrons of the faces' cut bonds. The insulator was melted and quenched between the faces by the learned potential PET-MAD, with every mass set to 25 u, under restraints that keep the channel whole, its back bonds free of anions, the anions apart and the film unpolarised. Then r²SCAN relaxed it for up to about eight steps at one k-point, with the channel's inner planes held, and lined up the two sides by the potentials at their atoms. The insulator's edges are medians over 6 cells of the glass alone, which PET-MAD quenched and r²SCAN relaxed. They are from PBE0 with 1/ε∞ of exact exchange, in one snapshot of PET-MAD's zero-point and 300 K vibrations. The channel's edges are HSE06's at r²SCAN's lattice, with the valence edge raised as spin–orbit coupling raises r²SCAN's. The code is our DFT code, but for the channel's lattice and spin–orbit shift and the glass's ε∞, which are VASP's.", "check_against_measurements": {"summary": "This method failed its check, against internal photoemission from one group on 12 channels and photoemission from seven groups on silicon. Between channels, a change in the insulator's conduction edge over the channel's valence edge was 0.68 eV off (root mean square), where 0.5 was allowed and predicting no change gives 0.70. A change of insulator was 0.69 eV off for electrons, against 0.64, and 0.87 for holes, against 0.92. Without silica, both were about twice as far off as predicting no change. Against internal photoemission, the conduction edges of insulators other than silica lay 0.5 eV too low on silicon, on average, and 0.5 eV too high on germanium. Barriers for holes were 0.7 eV too high on average, and Al₂O₃'s and HfO₂'s on silicon 0.9 to 2.3 eV too high. Nine of the alloy channels weren't compared, SiGe among them. The channel's gap, which the barrier for electrons subtracts, is unchecked, as are the density, the permittivity and the bonds.", "properties": {}}, "caveats": ["The potential feels no long-range field, and it sets where the ions near the interface end up, and so the interface's dipole. Melting eight pairs again in r²SCAN moved their mean barriers by up to 0.7 eV, and the standard errors leave that out.", "A stack has a gap if r²SCAN gives it over 0.3 eV at its one k-point. The others are averaged in, and the mean is unsound if they are the majority.", "By our own rule, a cell is partly crystallised if its cations' strongest Bragg peak is over half a perfect crystal's. Glassy ones have 0.15 to 0.4 of it, and some lie between.", "The hybrid's gaps of these glasses can miss those of real films by about 2 eV either way. Silica's is 9.9 eV against a measured 8.9 (Afanas'ev and Stesmans, 2000)."], "this_stack": {"electron_barrier_ev": 4.411, "hole_barrier_ev": 3.275, "r2scan_gap_at_one_k_point_ev": 1.211}, "mean_of_all_stacks": {"electron_barrier_ev": 4.005, "hole_barrier_ev": 3.683, "percent_with_a_gap": 100.0}, "partly_crystallised": false, "strongest_bragg_peak_of_the_cations": 0.158, "mean_atom_of_the_channel_faces": {"bonds_to_insulator_anions": 2.25, "bonds_to_insulator_cations": 0.062, "bonds_along_the_face": 0.0, "share_with_under_four_bonds": 0.0}, "largest_force_left_ev_angstrom": 0.085, "quench_ps": 14.1, "structure_from_learned_potential": {"lattice_angstrom": [[12.219, 0.0, 0.0], [0.0, 12.219, 0.0], [0.0, 0.0, 34.314]], "sites_fractional": [["In", 0.0569, 0.0466, 0.448], ["In", 0.3108, 0.2316, 0.4572], ["In", 0.0151, 0.5, 0.4344], ["In", 0.2352, 0.7241, 0.4483], ["In", 0.4937, 0.9961, 0.4305], ["In", 0.7752, 0.2783, 0.4398], ["In", 0.4659, 0.4811, 0.4405], ["In", 0.752, 0.7601, 0.4553], ["As", 0.1453, 0.3605, 0.4028], ["As", 0.38, 0.1391, 0.3934], ["As", 0.1265, 0.8767, 0.4058], ["As", 0.3576, 0.6195, 0.3975], ["As", 0.6259, 0.384, 0.4002], ["As", 0.8862, 0.1248, 0.4036], ["As", 0.6316, 0.8598, 0.4008], ["As", 0.8722, 0.6361, 0.4049], ["In", 0.0056, 0.2551, 0.3571], ["In", 0.2487, 0.9985, 0.357], ["In", 0.0002, 0.7566, 0.358], ["In", 0.2388, 0.4915, 0.3539], ["In", 0.5108, 0.2593, 0.3534], ["In", 0.7533, 0.0009, 0.3581], ["In", 0.4959, 0.744, 0.3565], ["In", 0.7542, 0.5081, 0.3564], ["As", 0.125, 0.125, 0.3116], ["As", 0.375, 0.375, 0.3116], ["As", 0.125, 0.625, 0.3116], ["As", 0.375, 0.875, 0.3116], ["As", 0.625, 0.125, 0.3116], ["As", 0.875, 0.375, 0.3116], ["As", 0.625, 0.625, 0.3116], ["As", 0.875, 0.875, 0.3116], ["In", 0.0, 0.0, 0.2671], ["In", 0.25, 0.25, 0.2671], ["In", 0.0, 0.5, 0.2671], ["In", 0.25, 0.75, 0.2671], ["In", 0.5, 0.0, 0.2671], ["In", 0.75, 0.25, 0.2671], ["In", 0.5, 0.5, 0.2671], ["In", 0.75, 0.75, 0.2671], ["As", 0.125, 0.375, 0.2226], ["As", 0.375, 0.125, 0.2226], ["As", 0.125, 0.875, 0.2226], ["As", 0.375, 0.625, 0.2226], ["As", 0.625, 0.375, 0.2226], ["As", 0.875, 0.125, 0.2226], ["As", 0.625, 0.875, 0.2226], ["As", 0.875, 0.625, 0.2226], ["In", 0.0, 0.25, 0.178], ["In", 0.25, 0.0, 0.178], ["In", 0.0, 0.75, 0.178], ["In", 0.25, 0.5, 0.178], ["In", 0.5, 0.25, 0.178], ["In", 0.75, 0.0, 0.178], ["In", 0.5, 0.75, 0.178], ["In", 0.75, 0.5, 0.178], ["As", 0.125, 0.125, 0.1335], ["As", 0.375, 0.375, 0.1335], ["As", 0.125, 0.625, 0.1335], ["As", 0.375, 0.875, 0.1335], ["As", 0.625, 0.125, 0.1335], ["As", 0.875, 0.375, 0.1335], ["As", 0.625, 0.625, 0.1335], ["As", 0.875, 0.875, 0.1335], ["In", 0.9947, 0.0082, 0.092], ["In", 0.2423, 0.2556, 0.0871], ["In", 1.0, 0.5012, 0.0875], ["In", 0.2425, 0.7576, 0.09], ["In", 0.4896, 0.0112, 0.0906], ["In", 0.7466, 0.2553, 0.0906], ["In", 0.5054, 0.4965, 0.0898], ["In", 0.7486, 0.7495, 0.0906], ["As", 0.1256, 0.383, 0.039], ["As", 0.3673, 0.1296, 0.0405], ["As", 0.1282, 0.8992, 0.0476], ["As", 0.368, 0.6199, 0.0519], ["As", 0.6379, 0.3834, 0.0426], ["As", 0.8729, 0.1306, 0.0485], ["As", 0.6135, 0.8747, 0.053], ["As", 0.8605, 0.6179, 0.0448], ["In", 0.9967, 0.2408, 0.9999], ["In", 0.2812, 0.9657, 0.9959], ["In", 0.9868, 0.767, 0.0167], ["In", 0.2783, 0.501, 0.9965], ["In", 0.498, 0.2693, 0.0023], ["In", 0.7266, 0.0119, 0.0123], ["In", 0.49, 0.7438, 0.0091], ["In", 0.751, 0.5054, 0.9883], ["O", 0.6911, 0.1905, 0.9176], ["O", 0.2708, 0.8812, 0.8017], ["O", 0.9606, 0.525, 0.5172], ["O", 0.126, 0.0115, 0.6754], ["O", 0.1026, 0.2207, 0.8935], ["O", 0.0905, 0.3899, 0.9408], ["O", 0.1075, 0.6876, 0.9863], ["O", 0.3592, 0.9818, 0.9421], ["O", 0.9568, 0.2202, 0.7493], ["O", 0.9449, 0.3726, 0.8859], ["Si", 0.2105, 0.2652, 0.6307], ["O", 0.1183, 0.6069, 0.4747], ["O", 0.4803, 0.2167, 0.9354], ["O", 0.8101, 0.5442, 0.5982], ["O", 0.5238, 0.969, 0.713], ["O", 0.0065, 0.7343, 0.527], ["O", 0.7066, 0.6865, 0.5081], ["O", 0.1376, 0.1911, 0.9695], ["O", 0.206, 0.297, 0.5855], ["Sr", 0.0394, 0.4322, 0.5936], ["Si", 0.5336, 0.5297, 0.955], ["Si", 0.4655, 0.5883, 0.7015], ["O", 0.9834, 0.8931, 0.9371], ["Si", 0.2276, 0.9463, 0.6984], ["O", 0.2658, 0.7439, 0.5841], ["O", 0.1931, 0.8235, 0.7086], ["Si", 0.0404, 0.0897, 0.6523], ["Si", 0.7591, 0.7677, 0.884], ["O", 0.6961, 0.803, 0.6745], ["Si", 0.3961, 0.2718, 0.9015], ["O", 0.0432, 0.6656, 0.7545], ["Sr", 0.6616, 0.3803, 0.8745], ["Si", 0.9644, 0.6487, 0.8703], ["Si", 0.1717, 0.66, 0.5946], ["O", 0.2842, 0.3048, 0.9258], ["Si", 0.2162, 0.9903, 0.7829], ["Sr", 0.3996, 0.3696, 0.5518], ["O", 0.4565, 0.2518, 0.6041], ["O", 0.6969, 0.4729, 0.8118], ["O", 0.3485, 0.5452, 0.6836], ["Si", 0.5044, 0.708, 0.8871], ["Sr", 0.4464, 0.7651, 0.5624], ["O", 0.9041, 0.378, 0.4657], ["Sr", 0.9639, 0.0321, 0.8388], ["Sr", 0.2999, 0.9612, 0.8677], ["O", 0.4749, 0.1571, 0.8028], ["Sr", 0.3134, 0.5256, 0.8778], ["O", 0.1404, 0.3896, 0.8509], ["O", 0.305, 0.782, 0.4995], ["Si", 0.8748, 0.9959, 0.6012], ["O", 0.6244, 0.7266, 0.6046], ["O", 0.8949, 0.3944, 0.7898], ["Si", 0.0586, 0.6189, 0.5178], ["O", 0.8661, 0.6865, 0.6512], ["O", 0.0211, 0.5653, 0.9011], ["O", 0.5497, 0.4814, 0.7053], ["O", 0.0179, 0.7677, 0.8765], ["O", 0.6351, 0.7231, 0.88], ["O", 0.8268, 0.3656, 0.5387], ["O", 0.3942, 0.4871, 0.6104], ["Si", 0.9802, 0.4527, 0.9228], ["O", 0.9792, 0.0408, 0.5026], ["Si", 0.075, 0.8574, 0.9045], ["Sr", 0.1384, 0.1623, 0.5344], ["O", 0.8543, 0.8722, 0.9963], ["O", 0.342, 0.9469, 0.4519], ["O", 0.8341, 0.6582, 0.8808], ["O", 0.3642, 0.1799, 0.869], ["O", 0.308, 0.7916, 0.9863], ["Si", 0.1554, 0.271, 0.9331], ["Sr", 0.1018, 0.8753, 0.5631], ["O", 0.8417, 0.8846, 0.6254], ["O", 0.7628, 0.0668, 0.5153], ["O", 0.1817, 0.8006, 0.925], ["Si", 0.8228, 0.1509, 0.9271], ["O", 0.2553, 0.0152, 0.7381], ["O", 0.7433, 0.4229, 0.7366], ["O", 0.384, 0.3754, 0.4766], ["O", 0.0874, 0.2166, 0.6433], ["O", 0.5622, 0.1119, 0.5412], ["O", 0.8787, 0.1321, 0.8871], ["O", 0.7276, 0.5365, 0.6699], ["Si", 0.8393, 0.5556, 0.6434], ["O", 0.2391, 0.3761, 0.6552], ["Sr", 0.5952, 0.5243, 0.6071], ["O", 0.4445, 0.6443, 0.7426], ["Si", 0.5921, 0.7668, 0.6476], ["O", 0.6837, 0.2568, 0.4985], ["O", 0.4846, 0.6125, 0.9209], ["Sr", 0.9477, 0.0046, 0.7367], ["Si", 0.3029, 0.4912, 0.6431], ["O", 0.4552, 0.3766, 0.8838], ["O", 0.6223, 0.3561, 0.5656], ["O", 0.3803, 0.0604, 0.5826], ["O", 0.9392, 0.4783, 0.6567], ["O", 0.4262, 0.9519, 0.5218], ["O", 0.4451, 0.6631, 0.8493], ["Si", 0.9337, 0.3922, 0.512], ["Sr", 0.5787, 0.6441, 0.794], ["O", 0.9065, 0.8447, 0.6984], ["O", 0.3009, 0.305, 0.8086], ["O", 0.1556, 0.1718, 0.4658], ["O", 0.2101, 0.9733, 0.5163], ["Si", 0.4032, 0.1429, 0.6196], ["O", 0.8026, 0.9864, 0.79], ["O", 0.5094, 0.8696, 0.6425], ["O", 0.5884, 0.6103, 0.988], ["Si", 0.2041, 0.3987, 0.8073], ["Si", 0.4304, 0.0782, 0.539], ["Sr", 0.0542, 0.7027, 0.6838], ["Si", 0.4751, 0.9194, 0.9346], ["Si", 0.3132, 0.9157, 0.4963], ["O", 0.086, 0.9961, 0.7856], ["O", 0.8843, 0.9355, 0.5576], ["O", 0.7911, 0.8591, 0.8521], ["Si", 0.6485, 0.1245, 0.5048], ["O", 0.5958, 0.0897, 0.4648], ["Si", 0.3582, 0.1875, 0.8189], ["Si", 0.8261, 0.8098, 0.6649], ["O", 0.6408, 0.4613, 0.9403], ["O", 0.1962, 0.5656, 0.6284], ["O", 0.1083, 0.3651, 0.7762], ["O", 0.6607, 0.8209, 0.7921], ["O", 0.5315, 0.5889, 0.5426], ["O", 0.6895, 0.3281, 0.6717], ["Si", 0.5858, 0.1306, 0.9375], ["O", 0.8353, 0.8807, 0.4843], ["O", 0.8873, 0.7882, 0.7898], ["O", 0.8736, 0.2327, 0.9587], ["Si", 0.8575, 0.9022, 0.9506], ["Si", 0.6731, 0.438, 0.6962], ["O", 0.8034, 0.0269, 0.9505], ["Si", 0.9901, 0.3029, 0.7821], ["O", 0.0638, 0.7215, 0.6096], ["O", 0.1382, 0.5811, 0.5552], ["O", 0.0088, 0.0275, 0.6099], ["O", 0.4533, 0.8289, 0.8994], ["O", 0.5486, 0.6121, 0.4646], ["O", 0.2671, 0.0908, 0.8113], ["Si", 0.4667, 0.9667, 0.6723], ["Sr", 0.5832, 0.0119, 0.773], ["O", 0.1122, 0.9601, 0.8804], ["Sr", 0.8285, 0.7234, 0.5667], ["O", 0.535, 0.8619, 0.9698], ["O", 0.6048, 0.1226, 0.9843], ["Sr", 0.8942, 0.2971, 0.6895], ["O", 0.3345, 0.9534, 0.6708], ["O", 0.0316, 0.3279, 0.5314], ["Sr", 0.2481, 0.7018, 0.7678], ["Si", 0.79, 0.4693, 0.7787], ["O", 0.2663, 0.604, 0.9475], ["Si", 0.6976, 0.366, 0.5284], ["O", 0.289, 0.164, 0.6423], ["O", 0.556, 0.0159, 0.9166], ["O", 0.439, 0.446, 0.9732], ["O", 0.0005, 0.2403, 0.8253], ["Sr", 0.6468, 0.2077, 0.6165], ["Si", 0.7809, 0.8616, 0.803], ["Si", 0.8643, 0.9806, 0.512], ["O", 0.797, 0.0962, 0.6036], ["O", 0.4918, 0.0824, 0.648], ["O", 0.9314, 0.1076, 0.6762], ["O", 0.6714, 0.4701, 0.501], ["O", 0.361, 0.1703, 0.5162], ["Si", 0.2147, 0.7206, 0.9619], ["O", 0.9785, 0.6156, 0.8256], ["O", 0.5242, 0.6661, 0.6685], ["Si", 0.9408, 0.6665, 0.7826], ["O", 0.8333, 0.5932, 0.7695], ["Si", 0.0425, 0.3048, 0.8636], ["Si", 0.6108, 0.5915, 0.5052], ["O", 0.2542, 0.5184, 0.8072], ["O", 0.8884, 0.4747, 0.9544], ["O", 0.7775, 0.8226, 0.9263]]}, "structure_after_r2scan": {"lattice_angstrom": [[12.219, 0.0, 0.0], [0.0, 12.219, 0.0], [0.0, 0.0, 34.314]], "sites_fractional": [["In", 0.0782, 0.0209, 0.4538], ["In", 0.3079, 0.2302, 0.4553], ["In", 0.0109, 0.492, 0.4336], ["In", 0.2344, 0.7099, 0.4459], ["In", 0.4968, 0.9906, 0.427], ["In", 0.7763, 0.2624, 0.4382], ["In", 0.4703, 0.4756, 0.4395], ["In", 0.7502, 0.7517, 0.4553], ["As", 0.1433, 0.3552, 0.4026], ["As", 0.379, 0.1344, 0.3925], ["As", 0.1277, 0.8646, 0.4041], ["As", 0.3614, 0.6123, 0.3962], ["As", 0.6289, 0.3759, 0.4006], ["As", 0.8936, 0.1104, 0.4054], ["As", 0.636, 0.8547, 0.3996], ["As", 0.8697, 0.6297, 0.4048], ["In", 0.0006, 0.2483, 0.3582], ["In", 0.246, 0.995, 0.357], ["In", 0.9953, 0.7507, 0.3575], ["In", 0.236, 0.4878, 0.3539], ["In", 0.5096, 0.2579, 0.3534], ["In", 0.7555, 0.0021, 0.3586], ["In", 0.4955, 0.7433, 0.3567], ["In", 0.7514, 0.5041, 0.3565], ["As", 0.125, 0.125, 0.3116], ["As", 0.375, 0.375, 0.3116], ["As", 0.125, 0.625, 0.3116], ["As", 0.375, 0.875, 0.3116], ["As", 0.625, 0.125, 0.3116], ["As", 0.875, 0.375, 0.3116], ["As", 0.625, 0.625, 0.3116], ["As", 0.875, 0.875, 0.3116], ["In", 0.0, 0.0, 0.2671], ["In", 0.25, 0.25, 0.2671], ["In", 0.0, 0.5, 0.2671], ["In", 0.25, 0.75, 0.2671], ["In", 0.5, 0.0, 0.2671], ["In", 0.75, 0.25, 0.2671], ["In", 0.5, 0.5, 0.2671], ["In", 0.75, 0.75, 0.2671], ["As", 0.125, 0.375, 0.2226], ["As", 0.375, 0.125, 0.2226], ["As", 0.125, 0.875, 0.2226], ["As", 0.375, 0.625, 0.2226], ["As", 0.625, 0.375, 0.2226], ["As", 0.875, 0.125, 0.2226], ["As", 0.625, 0.875, 0.2226], ["As", 0.875, 0.625, 0.2226], ["In", 0.0, 0.25, 0.178], ["In", 0.25, 0.0, 0.178], ["In", 0.0, 0.75, 0.178], ["In", 0.25, 0.5, 0.178], ["In", 0.5, 0.25, 0.178], ["In", 0.75, 0.0, 0.178], ["In", 0.5, 0.75, 0.178], ["In", 0.75, 0.5, 0.178], ["As", 0.125, 0.125, 0.1335], ["As", 0.375, 0.375, 0.1335], ["As", 0.125, 0.625, 0.1335], ["As", 0.375, 0.875, 0.1335], ["As", 0.625, 0.125, 0.1335], ["As", 0.875, 0.375, 0.1335], ["As", 0.625, 0.625, 0.1335], ["As", 0.875, 0.875, 0.1335], ["In", 0.997, 0.0052, 0.0912], ["In", 0.2436, 0.2531, 0.0861], ["In", 0.0027, 0.4983, 0.0867], ["In", 0.2448, 0.7549, 0.0895], ["In", 0.4916, 0.0087, 0.0896], ["In", 0.7489, 0.2526, 0.0897], ["In", 0.5054, 0.4961, 0.0887], ["In", 0.752, 0.746, 0.0902], ["As", 0.1282, 0.3802, 0.0368], ["As", 0.3654, 0.1214, 0.0385], ["As", 0.1301, 0.8949, 0.0461], ["As", 0.3681, 0.6184, 0.0492], ["As", 0.6394, 0.3804, 0.0412], ["As", 0.8739, 0.1266, 0.0467], ["As", 0.6169, 0.8717, 0.052], ["As", 0.8618, 0.6129, 0.0433], ["In", 0.9987, 0.2359, 0.9979], ["In", 0.2799, 0.9582, 0.9924], ["In", 0.9889, 0.7621, 0.0153], ["In", 0.2816, 0.4962, 0.9935], ["In", 0.5031, 0.2564, 0.0025], ["In", 0.7314, 0.0044, 0.01], ["In", 0.4977, 0.739, 0.0079], ["In", 0.7533, 0.4993, 0.9862], ["O", 0.6939, 0.1818, 0.9153], ["O", 0.269, 0.8697, 0.7994], ["O", 0.9556, 0.5189, 0.5127], ["O", 0.1217, 0.0015, 0.6738], ["O", 0.1053, 0.21, 0.8923], ["O", 0.0931, 0.3813, 0.9386], ["O", 0.0985, 0.6863, 0.9796], ["O", 0.3598, 0.9761, 0.9388], ["O", 0.9572, 0.2055, 0.7479], ["O", 0.9477, 0.3614, 0.8838], ["Si", 0.2074, 0.2556, 0.6291], ["O", 0.1172, 0.5976, 0.4727], ["O", 0.4827, 0.2083, 0.9318], ["O", 0.807, 0.5301, 0.5967], ["O", 0.5186, 0.9548, 0.7103], ["O", 0.0047, 0.7274, 0.5237], ["O", 0.7062, 0.6796, 0.5087], ["O", 0.1411, 0.184, 0.9683], ["O", 0.2034, 0.2873, 0.5839], ["Sr", 0.0361, 0.4214, 0.5929], ["Si", 0.5354, 0.5248, 0.9535], ["Si", 0.4619, 0.5761, 0.6994], ["O", 0.9872, 0.8868, 0.9351], ["Si", 0.2237, 0.9353, 0.6965], ["O", 0.2581, 0.7364, 0.5806], ["O", 0.1893, 0.8122, 0.706], ["Si", 0.0363, 0.079, 0.6504], ["Si", 0.7591, 0.757, 0.8814], ["O", 0.6913, 0.7907, 0.6731], ["Si", 0.3972, 0.2624, 0.8986], ["O", 0.0427, 0.6537, 0.7516], ["Sr", 0.6614, 0.3721, 0.8735], ["Si", 0.9619, 0.6378, 0.8678], ["Si", 0.165, 0.652, 0.592], ["O", 0.2866, 0.2963, 0.9236], ["Si", 0.2122, 0.9779, 0.7809], ["Sr", 0.3996, 0.3618, 0.5498], ["O", 0.4547, 0.2402, 0.6016], ["O", 0.6961, 0.4623, 0.8099], ["O", 0.3443, 0.5344, 0.6816], ["Si", 0.5036, 0.7002, 0.8855], ["Sr", 0.4415, 0.7538, 0.5607], ["O", 0.9015, 0.3679, 0.4637], ["Sr", 0.9585, 0.019, 0.8354], ["Sr", 0.297, 0.9501, 0.8658], ["O", 0.4684, 0.1379, 0.8], ["Sr", 0.3114, 0.5158, 0.8758], ["O", 0.1429, 0.3761, 0.8485], ["O", 0.3039, 0.7714, 0.497], ["Si", 0.8704, 0.9853, 0.5997], ["O", 0.6227, 0.715, 0.603], ["O", 0.8917, 0.3781, 0.7876], ["Si", 0.0552, 0.6108, 0.5153], ["O", 0.8608, 0.6762, 0.6481], ["O", 0.0206, 0.5549, 0.8982], ["O", 0.5457, 0.4689, 0.7027], ["O", 0.011, 0.7585, 0.8744], ["O", 0.6341, 0.7152, 0.8784], ["O", 0.8258, 0.3562, 0.537], ["O", 0.3886, 0.4783, 0.6081], ["Si", 0.9822, 0.4425, 0.9206], ["O", 0.9782, 0.033, 0.5037], ["Si", 0.0733, 0.8483, 0.9009], ["Sr", 0.1339, 0.1605, 0.5329], ["O", 0.8552, 0.8648, 0.9937], ["O", 0.3482, 0.9293, 0.447], ["O", 0.8307, 0.6451, 0.8769], ["O", 0.362, 0.1707, 0.8663], ["O", 0.301, 0.786, 0.9826], ["Si", 0.1584, 0.2624, 0.9315], ["Sr", 0.0982, 0.8681, 0.5592], ["O", 0.8351, 0.8754, 0.624], ["O", 0.7594, 0.0579, 0.5136], ["O", 0.1835, 0.7915, 0.9189], ["Si", 0.8254, 0.1413, 0.9243], ["O", 0.2524, 0.0032, 0.7361], ["O", 0.7399, 0.4099, 0.735], ["O", 0.3838, 0.3717, 0.4751], ["O", 0.0845, 0.2052, 0.6409], ["O", 0.5564, 0.1005, 0.5385], ["O", 0.88, 0.1226, 0.884], ["O", 0.7246, 0.5258, 0.6687], ["Si", 0.8354, 0.5443, 0.642], ["O", 0.2321, 0.3686, 0.6529], ["Sr", 0.5918, 0.5145, 0.6057], ["O", 0.4415, 0.6328, 0.7403], ["Si", 0.5881, 0.7547, 0.6458], ["O", 0.6806, 0.2487, 0.4977], ["O", 0.4845, 0.6077, 0.9199], ["Sr", 0.9434, 0.9928, 0.7342], ["Si", 0.2976, 0.483, 0.641], ["O", 0.455, 0.3671, 0.8802], ["O", 0.6203, 0.3475, 0.5643], ["O", 0.3715, 0.0527, 0.5801], ["O", 0.9365, 0.4688, 0.6556], ["O", 0.4147, 0.9453, 0.5193], ["O", 0.4445, 0.6525, 0.8479], ["Si", 0.9309, 0.3852, 0.5098], ["Sr", 0.5733, 0.6287, 0.7924], ["O", 0.9032, 0.8321, 0.6962], ["O", 0.3005, 0.2921, 0.8044], ["O", 0.1533, 0.1678, 0.4641], ["O", 0.1977, 0.9612, 0.5044], ["Si", 0.3996, 0.1326, 0.6175], ["O", 0.7975, 0.9713, 0.7859], ["O", 0.504, 0.8563, 0.6399], ["O", 0.5927, 0.6051, 0.9861], ["Si", 0.2043, 0.3862, 0.8047], ["Si", 0.4237, 0.071, 0.5368], ["Sr", 0.0502, 0.6919, 0.6815], ["Si", 0.4755, 0.9129, 0.9318], ["Si", 0.3113, 0.9036, 0.4909], ["O", 0.0817, 0.9802, 0.7826], ["O", 0.8786, 0.9239, 0.5561], ["O", 0.7894, 0.847, 0.8487], ["Si", 0.6456, 0.1166, 0.503], ["O", 0.5961, 0.0854, 0.462], ["Si", 0.3537, 0.174, 0.8165], ["Si", 0.821, 0.7986, 0.6632], ["O", 0.6419, 0.4563, 0.9383], ["O", 0.192, 0.5593, 0.6262], ["O", 0.1063, 0.3538, 0.774], ["O", 0.658, 0.8039, 0.789], ["O", 0.5279, 0.579, 0.5406], ["O", 0.6881, 0.3172, 0.6698], ["Si", 0.5876, 0.1228, 0.9349], ["O", 0.836, 0.8756, 0.4816], ["O", 0.8846, 0.7741, 0.7866], ["O", 0.8781, 0.2223, 0.9557], ["Si", 0.8605, 0.8937, 0.948], ["Si", 0.6702, 0.4264, 0.6946], ["O", 0.8055, 0.0179, 0.9474], ["Si", 0.9899, 0.2892, 0.7807], ["O", 0.0564, 0.7136, 0.6062], ["O", 0.1317, 0.5713, 0.5532], ["O", 0.0046, 0.0159, 0.6082], ["O", 0.4535, 0.8222, 0.8965], ["O", 0.5541, 0.6074, 0.463], ["O", 0.2591, 0.0797, 0.8095], ["Si", 0.4614, 0.9538, 0.6697], ["Sr", 0.5783, 0.995, 0.7712], ["O", 0.1079, 0.9496, 0.8756], ["Sr", 0.8282, 0.7135, 0.5671], ["O", 0.534, 0.8557, 0.9673], ["O", 0.6068, 0.1149, 0.9817], ["Sr", 0.8919, 0.2868, 0.689], ["O", 0.3289, 0.9425, 0.6678], ["O", 0.0313, 0.3249, 0.5293], ["Sr", 0.2461, 0.69, 0.7655], ["Si", 0.7889, 0.4562, 0.7769], ["O", 0.2621, 0.5965, 0.9444], ["Si", 0.6961, 0.3575, 0.5273], ["O", 0.2878, 0.1567, 0.6412], ["O", 0.5583, 0.0079, 0.9138], ["O", 0.4403, 0.4427, 0.9711], ["O", 0.0022, 0.2279, 0.8238], ["Sr", 0.6445, 0.1978, 0.6153], ["Si", 0.7778, 0.8467, 0.7997], ["Si", 0.8618, 0.9725, 0.5109], ["O", 0.7943, 0.0871, 0.6009], ["O", 0.488, 0.0683, 0.6448], ["O", 0.9265, 0.098, 0.6738], ["O", 0.6707, 0.4622, 0.5], ["O", 0.3554, 0.1636, 0.5141], ["Si", 0.211, 0.7147, 0.9576], ["O", 0.9799, 0.6049, 0.823], ["O", 0.52, 0.653, 0.6659], ["Si", 0.9408, 0.6535, 0.7801], ["O", 0.8362, 0.5775, 0.7665], ["Si", 0.045, 0.2922, 0.8621], ["Si", 0.6116, 0.5842, 0.5044], ["O", 0.2541, 0.5062, 0.8043], ["O", 0.8903, 0.4641, 0.9523], ["O", 0.7836, 0.8122, 0.9232]]}, "definitions": "The barrier for holes is the channel's valence edge less the insulator's, and that for electrons is the insulator's conduction edge less the channel's. By our own rule, the glass's valence edge passes over one filled level for every 20 anions, which in oxides usually puts it 0.2 to 0.7 eV under the highest, and with nitrogen can put it further. Its conduction edge passes over up to as many empty levels that are spread over fewer than ten atoms.", "run_times": ["r²SCAN and HSE06 on the channel's crystal in our DFT code (8 atoms): 52 s on 16 vCPUs (AMD EPYC).", "melt, quench and vibrations of the glass with PET-MAD, 6 runs (108 atoms): 1,005 to 2,732 s each on 4 vCPUs (AMD EPYC, Intel Xeon).", "r²SCAN relaxation of the glass in our DFT code, 6 runs (108 atoms): 101 to 425 s each on 16 vCPUs (AMD EPYC, Intel Xeon).", "levels of the glass in our DFT code, once with HSE06 and twice with dielectric-dependent PBE0, 6 runs (108 atoms): 180 to 678 s each on 16 vCPUs (AMD EPYC, Intel Xeon).", "melt and quench of the insulator on the channel with PET-MAD, 10 runs (262 atoms): 1,154 to 1,690 s each on 16 vCPUs (AMD EPYC).", "r²SCAN relaxation of the stack in our DFT code, 10 runs (262 atoms): 477 to 724 s each on 16 vCPUs (Intel Xeon)."]}